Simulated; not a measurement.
{"formula": "Y2Co2In3", "space_group": "C2/m", "property": "relaxed structure and formation energy", "method": {"name": "r²SCAN", "program": "dft", "known_error": "On magnetic metals in our tests, it missed measured formation enthalpies by 0.08 eV per atom and volumes by 2% on average. Its competing phases and elements may have used any of our builds. Put on one zero, their energies agreed within 0.13 meV per atom in nine of ten, but about one magnetic run in fifty ended in another state."}, "notes": ["A learned potential took the relaxation's first steps, and DFT finished it. No distortion of lower symmetry was looked for, except any that an order of spins or orbitals brings, so the crystal may be unstable against one.", "The hull is built from a list of measured and predicted phases of these elements, in the same method. Most of those were relaxed by a learned potential and then loosely by DFT, which in a few left the potential's cell as it was.", "In our tests the cohesive energies of 22 transition metals missed by 0.4 eV per atom on average, and a compound carries its elements' errors in proportion.", "The states at the Fermi level are averaged over about 0.1 eV.", "A label such as In1 counts that element's sites, in the structure's order.", "The formation energy is relative to hcp Y (ferromagnetic in r²SCAN, unlike the real metal; the moments lower that metal by about 40 meV per Y atom), ferromagnetic fcc Co (lower in r²SCAN than its usual form) and tetragonal In.", "Our list of phases has no other structure of this formula, so none was compared.", "r²SCAN puts the magnetic metals Cr, Fe and Co too low in energy beside many of their compounds, so one that has been made can seem unstable, most of all where that element is among its competing phases. In our tests, the formation energies of CoSb, Co₂P, Zr₂Co, HfCo₂, FeGe, FeSi and Cr₃Si lay about 0.1 to 0.2 eV per atom above measured ones, but those of Pt's alloys with Cr or Fe (CrPt₃, FePt, FePt₃ and Fe₃Pt) lay about as far below.", "r²SCAN can give a metal moments that are too large, or that the real one lacks, and can choose the wrong order."], "structure": {"cell": {"a": 10.324, "b": 4.383, "c": 7.264, "beta": 115.72}, "sites": [["Y", "4i", 0.3494, 0, 0.2131], ["Co", "4i", 0.3696, 0, 0.8203], ["In", "2a", 0, 0, 0], ["In", "4i", 0.1353, 0, 0.4573]], "relaxed_in": "r²SCAN", "before_relaxation": {"source": "a calculated one from the Alexandria database", "space_group": "C2/m", "cell": {"a": 10.107, "b": 4.258, "c": 7.321, "beta": 113.05}, "sites": [["Y", "4i", 0.3519, 0, 0.207], ["Co", "4i", 0.3597, 0, 0.8085], ["In", "2a", 0, 0, 0], ["In", "4i", 0.1347, 0, 0.4502]]}}, "values": {"formation_energy_eV_per_atom": -0.293, "energy_above_hull_meV_per_atom": 153, "cohesive_energy_eV_per_atom": 3.85, "band_gap_eV": 0.0, "states_at_fermi_level_per_eV_per_atom": 0.52, "unenhanced_sommerfeld_coefficient_mJ_per_K2_per_mol_of_atoms": 1.24, "density_g_per_cm3": 7.18, "volume_Å3_per_atom": 21.15, "magnetic_order": "antiferromagnetic", "kind_of_order_is_decided_in_this_method": true, "net_moment_μB_per_formula_unit": 0.0, "dimensions_of_bonding": 3, "is_polar": false, "nearest_neighbours_Å": {"Co–In": 2.61, "Y–Co": 2.95}, "neighbours": {"Y": "4 Co (1 at 2.95, 1 at 3.01 and 2 at 3.08 Å), 8 In at 3.20 to 3.48 Å and 2 Y at 3.62 Å", "Co": "5 In (2 at 2.61, 1 at 2.70 and 2 at 2.96 Å), 1 Co at 2.82 Å and 4 Y (1 at 2.95, 1 at 3.01 and 2 at 3.08 Å)", "In1": "4 Co at 2.61 Å, 2 In at 2.99 Å and 6 Y (2 at 3.25 and 4 at 3.42 Å) [icosahedron]", "In2": "3 Co (1 at 2.70 and 2 at 2.96 Å), 4 In (1 at 2.99, 2 at 3.09 and 1 at 3.11 Å) and 5 Y (2 at 3.20, 1 at 3.38 and 2 at 3.48 Å) [distorted cuboctahedron]"}, "lowest_mixture_of_other_formulas": [{"formula": "Y3In5", "space_group": "Pnma", "share_of_atoms": 0.675, "formation_energy_eV_per_atom": -0.621, "structure_is_from": "the Materials Project"}, {"formula": "YCo11", "space_group": "I4_1/amd", "share_of_atoms": 0.312, "formation_energy_eV_per_atom": -0.06, "structure_is_from": "our own calculations"}, {"formula": "YIn", "space_group": "Cmcm", "share_of_atoms": 0.013, "formation_energy_eV_per_atom": -0.621, "structure_is_by_analogy": true}], "energy_above_that_mixture_meV_per_atom": 153}, "notes_on_the_results": {"notes": ["The YIn in the mixture lies 17 meV per atom below a measured form, which is in space group Pm-3m (COD 1539397)."]}, "run_times": {"relaxation_and_ground_state": ["The learned potential PET-OMat, first guess at the structure, which DFT may not use (7 atoms): 11 s on 4 vCPUs (Intel Xeon).", "r²SCAN single point, 2 runs (7 atoms): 12 s (288 k-points, light settings) and 18 s (72 k-points, spin-polarised) on 4 vCPUs (AMD EPYC).", "r²SCAN single point, 23 runs (spin-polarised): from 10 s (7 atoms, 288 k-points, light settings) to 79 s (28 atoms, 192 k-points) on 16 vCPUs (AMD EPYC), summing to 11 min.", "r²SCAN relaxation, 5 runs (spin-polarised): from 32 s (7 atoms, 240 k-points, 7 steps) to 77 s (14 atoms, 160 k-points, 6 steps) on 16 vCPUs (AMD EPYC), summing to 4.8 min.", "r²SCAN single point with band energies (28 atoms, 192 k-points, bands at 114 k-points, spin-polarised): 2.8 min on 16 vCPUs (AMD EPYC).", "Together these used 4.9 vCPU-hours."]}}